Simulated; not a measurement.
{"formula": "C15H15ClO6", "space_group": "P2_1", "property": "spin–orbit splittings at the band edges", "method": {"name": "r²SCAN with spin–orbit coupling", "program": "dft", "known_error": "In our tests on 11 semiconductors with no atom heavier than tellurium, r²SCAN's split-off energies were typically 5% under the measured ones (in Carrier and Wei, arXiv:cond-mat/0403409), while its gaps are usually too narrow, and its spin splittings have had only one test against measurement (Sakano et al., arXiv:1205.3005)."}, "notes": ["The bands, and so the gap, were made self-consistent with spin–orbit coupling, with no atom moved.", "Coordinates of k are in the reciprocal axes of the conventional cell.", "The remaining notes are on the crystal's structure and ground state.", "In a crystal of molecules, the gap in r²SCAN+rVV10 was typically 35 to 45% narrower than by G₀W₀ in our tests."], "structure": {"cell": {"a": 9.197, "b": 8.451, "c": 9.262, "beta": 93.48}, "sites": [["C", "2a", 0.0247, 0, 0.2482], ["C", "2a", 0.0357, 0.1599, 0.9863], ["C", "2a", 0.0932, 0.6591, 0.9426], ["C", "2a", 0.0955, 0.5822, 0.8108], ["C", "2a", 0.1252, 0.4219, 0.3464], ["C", "2a", 0.1518, 0.0006, 0.1749], ["C", "2a", 0.1599, 0.0838, 0.0452], ["C", "2a", 0.2669, 0.1158, 0.698], ["C", "2a", 0.2883, 0.4152, 0.3746], ["C", "2a", 0.3044, 0.0929, 0.9772], ["C", "2a", 0.3105, 0.1935, 0.8406], ["C", "2a", 0.3334, 0.9245, 0.5307], ["C", "2a", 0.3689, 0.3161, 0.1549], ["C", "2a", 0.4258, 0.1728, 0.0764], ["C", "2a", 0.4681, 0.2478, 0.8451], ["H", "2a", 0.018, 0.9376, 0.3498], ["H", "2a", 0.0367, 0.2212, 0.8836], ["H", "2a", 0.0752, 0.3124, 0.3812], ["H", "2a", 0.0817, 0.5201, 0.4072], ["H", "2a", 0.0957, 0.4418, 0.2319], ["H", "2a", 0.1903, 0.7162, 0.9893], ["H", "2a", 0.2232, 0.8777, 0.514], ["H", "2a", 0.2465, 0.9366, 0.2194], ["H", "2a", 0.2453, 0.3008, 0.8487], ["H", "2a", 0.3188, 0.3858, 0.4866], ["H", "2a", 0.3412, 0.5249, 0.3444], ["H", "2a", 0.3526, 0.0143, 0.4496], ["H", "2a", 0.344, 0.9738, 0.9548], ["H", "2a", 0.413, 0.8301, 0.5275], ["H", "2a", 0.481, 0.0897, 0.1506], ["O", "2a", 0.169, 0.1613, 0.6153], ["O", "2a", 0.3432, 0.4402, 0.0935], ["O", "2a", 0.3537, -0.0066, 0.6731], ["O", "2a", 0.3511, 0.2863, 0.2932], ["O", "2a", 0.4665, 0.8016, 0.2522], ["O", "2a", 0.4704, 0.7309, 0.0203], ["Cl", "2a", 0.2526, 0.5897, 0.7152]], "relaxed_in": "r²SCAN+rVV10", "starting_structure": "a measured one from the Crystallography Open Database"}, "values": {"r²SCAN_gap_without_the_coupling_eV": 4.41, "r²SCAN_gap_with_the_coupling_eV": 4.41, "valence_top_at": "zone-boundary point k = (0.5, 0, 0)", "conduction_bottom_at": "zone-boundary point k = (0.5, 0, −0.5)", "valence_spin_splitting_meV": 0, "valence_spin_splitting_coefficient_α_eV_Å": "under 0.05", "conduction_spin_splitting_meV": 0, "conduction_spin_splitting_coefficient_α_eV_Å": "under 0.05"}, "ground_state": {"method": "r²SCAN+rVV10", "program": "dft", "energy_above_hull_meV_per_atom": 226, "magnetic_order": "none"}, "notes_on_the_results": {"notes": ["Without the coupling, neither edge is a threefold level that lies clear of the other bands, so no split-off energy is given.", "Spins at the valence edge: the band's two branches lie within 1 meV of each other. Near the zone-boundary point k = (0.5, 0, 0) they have no splitting that is linear in k, or one with a coefficient under 0.05 eV Å.", "Spins at the conduction edge: the band's two branches lie within 1 meV of each other. Near the zone-boundary point k = (0.5, 0, −0.5) they have no splitting that is linear in k, or one with a coefficient under 0.05 eV Å."]}, "run_times": {"this_property": ["r²SCAN single point, 2 runs (74 atoms): 14 s (3×3×3 k-mesh) and 49 s (54 k-points) on 16 vCPUs.", "r²SCAN single point with band energies, 3 runs (74 atoms, 3×3×3 k-mesh): from 33 s (bands at 70 k-points) to 55 s (bands at 22 k-points) on 16 vCPUs, summing to 2.4 min.", "r²SCAN+SOC single point with band energies (74 atoms, 3×3×3 k-mesh, with a search for the band edges over many further k-points): 3.5 min on 16 vCPUs (Intel Xeon).", "Together these used 1.8 vCPU-hours."]}}